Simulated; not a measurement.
{"fragment": "CH2CHCHC", "formula": "C4H4", "face": "TiN(100)", "about": "Part of a network of reactions for the thermal atomic layer deposition of TiN on itself. The slab was cut from the crystal at rev-vdW-DF2's lattice (a = 4.230 Å), and is 6.4 Å thick, with its lowest 50% of atoms held and N and Ti outermost. In rev-vdW-DF2 it had the lowest surface energy of 6 endings with the film's own formula, of 6 low-index faces that aren't polar, each in its smallest cell. In rev-vdW-DF2's tests of this slab with Cl, CO and an adatom, a finer k-mesh than the energies' moved an energy of adsorption by up to 0.03 eV (1.4%), a wider cell (where the site was the same) by 0.010 eV (0.5%), and more held layers by 0.12 eV (6.2%), where the percentages are of those energies' mean size. Its low work function can bring the program's warning of density in the vacuum, but 7.5 Å more vacuum moved the energies of NH₃, NH₂ and Br by under 0.001 eV (0.1% of their binding). Vibrations are taken on a rigid slab, so by the reduced mass the stretch of a bond to one of its N, other than H's, can be a quarter or more too low.", "method": "Plane-wave PAW DFT. rev-vdW-DF2 made the structures and vibrations, from starts that learned potentials proposed, and r²SCAN+rVV10, optB88-vdW and RPBE are single points on those structures. optB88-vdW is close kin to rev-vdW-DF2, so their agreement shows little, and RPBE has no dispersion, so it binds large fragments too weakly. A star marks what is adsorbed. Each fragment is alone in its cell on a clean face, where a film that grows is crowded and rough. Energies are electronic, with no zero-point energy unless they say so. The slab is Ti48N48, with its lowest 48 atoms held, in a cell of 1.07 nm² by 25 Å, with a dipole correction. Its k-mesh is 2×2 shifted for structures and 3×3 for energies, which are extrapolated from a Gaussian smearing of 0.2 eV. Each energy had a search for lower electronic states. rev-vdW-DF2's also tested for a magnet, and the other methods have spin only where it found one. Free molecules and solids were relaxed in rev-vdW-DF2 too, in cells and meshes of their own, and each method has one cutoff for them and the slab. Atoms count as bonded within 1.22 times the sum of their covalent radii plus 0.1 Å, and hollows of different stacking aren't told apart. Wavenumbers are with the slab held still, so by the reduced mass the stretch of a bond to one of its atoms is too low, by up to about half where that atom is much the lighter.", "search": "The learned potential PET-MAD relaxed 112 starts, which were made by docking it at random sites. It then tried 64 changes to the lowest. Another learned potential relaxed 144 more starts. DFT relaxed 4 of the proposed structures.", "known_errors": ["Against 9 binding energies of H, O and small molecules on Ru, Rh and Ir, derived from measurements, the mean absolute error was 0.33 eV (29% of the mean size) in rev-vdW-DF2, 0.49 (43%) in r²SCAN+rVV10, 0.33 (29%) in optB88-vdW and 0.29 (25%) in RPBE. In rev-vdW-DF2, all of them were too strong. RPBE's error is mostly that of NH₃ and two alkanes, which it binds too weakly or not at all. In rev-vdW-DF2, 7 differences between them of over 0.2 eV (0.61 on average) were 25% off, and 100% had the right sign. So rev-vdW-DF2 missed our pass mark (0.2 eV and 25%, with differences under 50% off and 85% right in sign). Trends between faces are barely tested. No measured case had a halogen, a precursor or a large ligand, or was on Mo or a compound.", "A random 75 early fragments were searched again, about three times as hard and from another seed. In rev-vdW-DF2 that found a state over 0.1 eV lower (3% of a mean formation energy) in 6 of them, by at most 0.8 eV. The larger ones among them had had about 50 to 65 starts on PET-MAD, where later ones have 112."], "first_starts_that_became_something_else_on_PET-MAD": {"CH2CHCH* + C*": 2, "cyclo[CCH(CH2)CH]*": 2}, "formation_energy_eV": {"reaction": "4 CH4(g) → CH2CHCHC* + 6 H2(g)", "rev-vdW-DF2": 5.38, "r²SCAN+rVV10": 5.85, "optB88-vdW": 5.29, "RPBE": 6.75, "range": "1.46 eV, 25% of their mean size (0.56 eV without RPBE)", "signs": "agree"}, "in_rev-vdW-DF2": {"bonded": "C to 1 N and 2 Ti; C to 1 Ti (×2)", "bonds_to_the_slab_Å": {"C1–N(s)": [1.4], "C1–Ti(s)": [2.06, 2.31], "C2–Ti(s)": [2.49], "C6–Ti(s)": [2.49]}, "own_bonds_Å": {"C1–C2": 1.41, "C2–H3": 1.1, "C2–C4": 1.43, "C4–H5": 1.1, "C4–C6": 1.38, "C6–H7": 1.09, "C6–H8": 1.09}, "bader_charge_e": -0.41, "bader_charges_e": {"C1": -0.08, "C2": -0.16, "H3": 0.02, "C4": -0.01, "H5": 0.01, "C6": -0.22, "H7": 0.02, "H8": 0.01}, "work_function_eV": {"clean": 3.17, "with_it": 3.41}, "d_band_centre_of_the_bonded_atoms_when_clean_eV": 0.79, "largest_move_of_a_slab_atom_Å": 0.14, "wavenumbers_cm-1": "92 147 155 218 288 411 471 603 661 704 763 797 930 975 1067 1204 1244 1385 1413 1512 3008 3016 3034 3115", "poses_and_their_eV_above_it_on_the_structures_mesh": [["C to 1 N and 2 Ti; C to 1 Ti (×2)", 0.0], ["C to 1 N and 2 Ti; C to 1 Ti", 0.19], ["C to 1 N and 2 Ti", 0.23], ["C to 1 N and 2 Ti; C to 1 Ti", 0.24]], "structure_Å": "C1 0.00 0.00 1.23; C2 0.68 0.74 2.23; H3 1.40 0.19 2.84; C4 0.33 2.06 2.65; H5 1.10 2.60 3.21; C6 -0.87 2.70 2.42; H7 -1.77 2.12 2.18; H8 -1.04 3.70 2.83; Ti(s) -0.05 -1.61 -0.06; Ti(s) 1.65 0.98 -0.05; N(s) -0.56 0.62 0.11; Ti(s) -0.92 2.76 -0.07"}, "run_times": ["a search for a fragment's poses with the learned potential PET-MAD (104 atoms): 541 s on 16 vCPUs (AMD EPYC).", "relaxations with a learned potential, and not DFT (104 atoms): 24 s on one shared H100.", "rev-vdW-DF2 relaxation of a slab, 5 runs (96 to 104 atoms): 72 to 290 s each on 16 vCPUs (AMD EPYC, Intel Xeon).", "rev-vdW-DF2 single point on a slab, with a search for lower electronic states, 3 runs (96 to 104 atoms): 53 to 339 s each on 16 vCPUs (AMD EPYC, Intel Xeon).", "r²SCAN+rVV10 single point on a slab, with a search for lower electronic states, 2 runs (96 to 104 atoms): 141 to 294 s each on 16 vCPUs (AMD EPYC, Intel Xeon).", "optB88-vdW single point on a slab, with a search for lower electronic states, 2 runs (96 to 104 atoms): 53 to 120 s each on 16 vCPUs (AMD EPYC, Intel Xeon).", "RPBE single point on a slab, with a search for lower electronic states, 2 runs (96 to 104 atoms): 57 to 125 s each on 16 vCPUs (AMD EPYC, Intel Xeon).", "rev-vdW-DF2 force constants of an adsorbate by finite differences in the DFT code, 2 runs (104 atoms): 376 to 622 s each on 16 vCPUs (AMD EPYC)."]}